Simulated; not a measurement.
{"formula": "La2Pt2Cu", "space_group": "Immm", "property": "electric field gradients and quadrupole couplings", "method": {"name": "r²SCAN", "program": "dft", "known_error": "These runs use's own PAW data, which differ from the ground state's."}, "notes": ["The gradients are for atoms at rest. Vzz is the tensor's principal value of largest size. A coupling is the size of eQVzz/h, for the isotope's tabulated quadrupole moment Q (Stone, IAEA, INDC(NDS)-0833, 2021).", "Spin–orbit coupling is left out, which can move the gradients at and beside Pt. In our tests it moved some heavy elements' by next to nothing, and Bi's in Bi₂Se₃ by over half.", "We haven't compared a gradient at Pt with measurement, so the known error doesn't cover it."], "caution": "Some of these results are doubtful; see the notes after them.", "structure": {"cell": {"a": 4.527, "b": 5.699, "c": 8.623}, "sites": [["La", "4i", 0, 0, 0.3084], ["Pt", "4g", 0, 0.2486, 0], ["Cu", "2b", 0, 0.5, 0.5]], "relaxed_in": "r²SCAN", "starting_structure": "a calculated one from the Alexandria database"}, "values": {"sites": {"La": {"Vzz_1e21_V_per_m2": 6.8, "asymmetry": 0.28, "isotope": "139La", "quadrupole_coupling_size_MHz": 33.9, "highest_NQR_line_MHz": 7.2}, "Pt": {"Vzz_1e21_V_per_m2": 39.5, "asymmetry": 0.3, "Vzz_axis": "along c"}, "Cu": {"Vzz_1e21_V_per_m2": 7.58, "asymmetry": 0.68, "isotope": "63Cu", "quadrupole_coupling_size_MHz": 40.3, "highest_NQR_line_MHz": 21.7}}}, "ground_state": {"method": "r²SCAN", "program": "dft", "energy_above_hull_meV_per_atom": 99, "magnetic_order": "none"}, "notes_on_the_results": {"notes": ["By Löwdin's projections in the DFT code, Pt's d orbitals hold 8.99 electrons, and dxy + dx²−y² − (dxz + dyz)/2 − dz² is −0.03, with z along the axis of Vzz. These counts move charge from anions to cations, so they compare only between sites with like neighbours, and to about 0.03 electron. A positive imbalance makes Vzz more positive, but uneven p orbitals, which aren't counted, often outweigh it.", "The gradient at Pt is what is left of large parts that cancel.", "At La and Cu, a coarser mesh of k-points may change the gradient by up to a quarter, or by 0.04 × 10²¹ V/m² where it is small."]}, "run_times": {"this_property": ["r²SCAN single point with electric field gradients (5 atoms, 3,456 k-points): 89 s on 4 vCPUs (Intel Xeon).", "r²SCAN single point with electric field gradients on a coarser k-mesh as a check (5 atoms, 1,600 k-points): 22 s on 4 vCPUs (Intel Xeon).", "r²SCAN single point (5 atoms, 864 k-points): 41 s on 4 vCPUs (Intel Xeon).", "Together these used 10 vCPU-minutes."]}}